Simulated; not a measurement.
{"formula": "SrHfO3", "space_group": "Pnma", "property": "relaxed structure and ground state", "method": {"name": "BLYP", "program": "dft", "in_general": "The crystal is relaxed with density functional theory in a plane-wave PAW code, using BLYP, a GGA functional, with spin. DFT starts from a learned potential's guess (PET-MAD or PET-OMat) where that lies near the starting structure, and from the starting structure too where the guess goes far. A few collinear magnetic orders are tried wherever a moment survives, and the relaxation keeps the starting symmetry unless such an order lowers it. All this is at 0 K, for perfectly ordered crystals, without zero-point energy, spin–orbit coupling, a Hubbard U or long-range dispersion forces."}, "values": {"volume_Å3_per_atom": 14.32, "density_g_per_cm3": 7.28, "formation_energy_eV_per_atom": -3.492, "band_gap_eV": 4.2, "least_direct_gap_eV": 4.22, "magnetic_order": "none"}, "structure": {"cell": {"a": 5.9, "b": 8.295, "c": 5.852}, "sites": [["Sr", "4c", 0.0281, 0.25, 0.4939], ["Hf", "4a", 0, 0, 0], ["O", "4c", 0.4829, 0.25, 0.5711], ["O", "8d", 0.217, 0.5374, 0.7167]], "relaxed_in": "BLYP", "starting_structure": "a calculated one from the Materials Project", "before_relaxation": {"space_group": "Pnma", "cell": {"a": 5.777, "b": 8.141, "c": 5.761}, "sites": [["Sr", "4c", 0.0244, 0.25, 0.4948], ["Hf", "4a", 0, 0, 0], ["O", "4c", 0.4866, 0.25, 0.5663], ["O", "8d", 0.2193, 0.5348, 0.7193]]}}, "notes_on_the_results": {"notes": ["Relaxed SrHfO₃: space group Pnma, 20 atoms in the primitive cell, 14.32 Å³ per atom, 7.28 g/cm³", "Neighbours: Sr has 10 O at 2.56 to 3.32 Å [2 more O at 3.45 Å]. Hf has 6 O at 2.12 Å [HfO₆ octahedron]. O1 has 2 Hf at 2.12 Å (157° apart) and 4 Sr (2 at 2.56 to 2.72 and 2 at 3.25 to 3.32 Å). O2 has 2 Hf at 2.12 Å (157° apart) and 3 Sr (1 at 2.59, 1 at 2.83 and 1 at 2.94 Å). The shortest Sr–Hf distance is 3.47 Å.", "Formation energy: −3.492 eV per atom, from fcc Sr (space group Fm-3m), hcp Hf (space group P6_3/mmc) and O₂ molecules.", "Magnetism: no moments survive from a start with parallel spins.", "Band gap (BLYP): 4.20 eV, indirect, from a point near k = (0.43, 0.12, 0.5) to Γ. The least direct gap is 4.22 eV, at Γ. Here k is in the reciprocal axes of the conventional cell."]}, "run_times": {"this_calculation": ["BLYP single point, 2 runs (20 atoms): 14 s (36 k-points, spin-polarised) and 14 s (150 k-points) on 4 vCPUs (AMD EPYC).", "BLYP relaxation (20 atoms, 36 k-points, 6 steps): 23 s on 4 vCPUs (AMD EPYC).", "BLYP single point with band energies (20 atoms, 36 k-points, bands at 73 k-points): 18 s on 16 vCPUs (AMD EPYC).", "BLYP single point with band energies (20 atoms, 36 k-points, bands at 25 k-points): 14 s on 4 vCPUs (AMD EPYC).", "Together these used 9.1 vCPU-minutes."]}}